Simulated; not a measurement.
{"formula": "YFeNi2", "space_group": "P6_3/mmc", "property": "magnetic ground state among collinear orders", "method": {"name": "r²SCAN", "program": "dft", "known_error": "On metals of V to Ni other than oxides and halides in our tests, it told rightly whether a magnet has a net moment or is an antiferromagnet in 82 of 96, made strong magnets' net moments 14% too large on average, and gave moments to 13 of 22 that have no magnetic order. Its competing phases and elements may have used any of our builds. Put on one zero, their energies agreed within 0.13 meV per atom in nine of ten, but about one magnetic run in fifty ended in another state."}, "notes": ["The moments are spins alone, and a site's is that within a sphere whose radius is about 0.4 of its atom's shortest bond.", "r²SCAN puts the magnetic metals Cr, Fe and Co too low in energy beside many of their compounds, so one that has been made can seem unstable, most of all where that element is among its competing phases.", "Plain r²SCAN's moments in the antiferromagnetic metals that we tested were about right where the measured ones are large, but 1 to 2 μB too high where those are about 2 μB or less. Plain r²SCAN also gives moments, small or large, to many metals that have no magnetic order."], "caution": "Some of these results are doubtful; see the notes after them.", "structure": {"cell": {"a": 4.028, "c": 9.231}, "sites": [["Y", "2c", "1/3", "2/3", 0.25], ["Fe", "2a", 0, 0, 0], ["Ni", "4f", "1/3", "2/3", 0.554]], "relaxed_in": "r²SCAN", "starting_structure": "a calculated one from the Alexandria database"}, "values": {"magnetic_order": "antiferromagnetic", "kind_of_order_is_decided_in_this_method": true, "net_moment_μB_per_formula_unit": 0.0, "site_moments_μB": {"Fe": [2.96, -2.96], "Ni": [0.55, -0.55]}, "list_of_orders": [{"order": "the ground state's order (spins opposed in none of the Fe–Fe pairs at 4.03 Å and all at 4.60 Å)", "energy_meV_per_magnetic_atom": -13.7}, {"order": "spins opposed in none of the Fe–Fe pairs at 4.03 Å and half at 4.60 Å", "energy_meV_per_magnetic_atom": -7.3}, {"order": "parallel spins", "energy_meV_per_magnetic_atom": 0}, {"order": "spins opposed in 2/3 of the Fe–Fe pairs at 4.03 Å and none at 4.60 Å", "energy_meV_per_magnetic_atom": 57}]}, "ground_state": {"method": "r²SCAN", "program": "dft", "energy_above_hull_meV_per_atom": 38}, "notes_on_the_results": {"notes": ["By their coarse meshes of k-points, the list's energies can be several meV off.", "Spins are parallel out to 2.53 Å, and opposed in all of the Ni–Ni pairs at 3.62 Å and in none of the Fe–Fe pairs at 4.03 Å. The spins form alternating (001) layers, 4.6 Å apart.", "This is the lowest state found from ten collinear starts. The list's distances and energies, per Fe or Ni atom, are from rougher runs with fewer k-points, on the structure relaxed from parallel spins. With the two compared states relaxed and with the full k-points, this state lies 13.0 meV per Fe or Ni atom below parallel spins. The list leaves out further states, from +58 up."]}}